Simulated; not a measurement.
{"formula": "Ba3In4Sn2", "space_group": "C2/m", "property": "relaxed structure and formation energy", "method": {"name": "r²SCAN", "program": "dft", "known_error": "On alloys and other crystals with few anions or none in our tests, it missed measured formation enthalpies by 0.05 eV per atom and volumes by 1.5% on average. Its competing phases and elements may have used any of our builds. Put on one zero, their energies agreed within 0.13 meV per atom in nine of ten, but about one magnetic run in fifty ended in another state."}, "notes": ["A learned potential took the relaxation's first steps, and DFT finished it. No distortion of lower symmetry was looked for, except any that an order of spins or orbitals brings, so the crystal may be unstable against one.", "The values with spin–orbit coupling rest on a further run, with no atom moved. All the others leave it out.", "The hull is built from a list of measured and predicted phases of these elements, in the same method. Most of those were relaxed by a learned potential and then loosely by DFT, which in a few left the potential's cell as it was.", "The states at the Fermi level are averaged over about 0.1 eV.", "A label such as Ba1 counts that element's sites, in the structure's order.", "The formation energy is relative to bcc Ba, tetragonal In and grey Sn.", "Our list of phases has no other structure of this formula, so none was compared.", "r²SCAN puts grey tin, the reference for Sn, about 0.1 eV per atom too far below white tin, the metal (against the real difference in Mehl et al., arXiv:2010.07168). So a metal's formation energy can be about 0.1 eV too high for each Sn atom, as our fit to measured intermetallics also finds, with a wide scatter. That changes its energy above the hull only where elemental Sn is a competing phase."], "structure": {"cell": {"a": 13.343, "b": 4.886, "c": 9.902, "beta": 98.67}, "sites": [["Ba", "2a", 0, 0, 0], ["Ba", "4i", 0.3261, 0, 0.3394], ["In", "4i", 0.0247, 0, 0.3631], ["In", "4i", 0.2584, 0, 0.9307], ["Sn", "4i", 0.3823, 0, 0.7159]], "relaxed_in": "r²SCAN", "before_relaxation": {"source": "a calculated one from the Alexandria database", "space_group": "C2/m", "cell": {"a": 13.232, "b": 4.961, "c": 9.965, "beta": 100.82}, "sites": [["Ba", "2a", 0, 0, 0], ["Ba", "4i", 0.3233, 0, 0.3434], ["In", "4i", 0.0183, 0, 0.3575], ["In", "4i", 0.2551, 0, 0.9269], ["Sn", "4i", 0.3841, 0, 0.7171]]}}, "values": {"formation_energy_eV_per_atom": -0.668, "energy_above_hull_meV_per_atom": 18, "cohesive_energy_eV_per_atom": 3.14, "band_gap_eV": 0.0, "states_at_fermi_level_per_eV_per_atom": 0.34, "unenhanced_sommerfeld_coefficient_mJ_per_K2_per_mol_of_atoms": 0.8, "density_g_per_cm3": 5.77, "volume_Å3_per_atom": 35.45, "magnetic_order": "none", "formation_energy_with_spin_orbit_eV_per_atom": -0.673, "band_gap_with_spin_orbit_eV": 0.0, "states_at_fermi_level_with_spin_orbit_per_eV_per_atom": 0.34, "dimensions_of_bonding": 3, "is_polar": false, "nearest_neighbours_Å": {"In–In": 2.83, "In–Sn": 2.88, "Ba–In": 3.56}, "neighbours": {"Ba1": "8 In (2 at 3.56, 2 at 3.62 and 4 at 4.02 Å) and 4 Sn at 3.88 Å", "Ba2": "8 In at 3.59 to 4.10 Å and 4 Sn (2 at 3.68, 1 at 3.69 and 1 at 4.01 Å)", "In1": "1 In at 2.88 Å, 2 Sn at 2.90 Å and 6 Ba (3 at 3.56 to 3.59 and 3 at 4.06 to 4.10 Å)", "In2": "2 In at 2.83 Å, 1 Sn at 2.88 Å and 6 Ba at 3.62 to 4.02 Å", "Sn": "3 In (1 at 2.88 and 2 at 2.90 Å) and 6 Ba at 3.68 to 4.01 Å"}, "lowest_mixture_of_other_formulas": [{"formula": "BaInSn", "space_group": "P6_3/mmc", "share_of_atoms": 0.667, "formation_energy_eV_per_atom": -0.702, "structure_is_from": "OQMD"}, {"formula": "BaIn2", "space_group": "Imma", "share_of_atoms": 0.333, "formation_energy_eV_per_atom": -0.655, "structure_is_from": "the Materials Project"}], "energy_above_that_mixture_meV_per_atom": 18}, "notes_on_the_results": {"notes": ["The relaxed crystal is itself among the listed phases, one from Alexandria.", "No moments survive from a start with parallel spins."]}, "run_times": {"relaxation_and_ground_state": ["The learned potential PET-MAD, first guess at the structure, which DFT may not use (9 atoms): 15 s on 4 vCPUs (AMD EPYC).", "r²SCAN single point, 2 runs (9 atoms): 11 s (98 k-points, light settings) and 13 s (30 k-points, spin-polarised) on 4 vCPUs (AMD EPYC).", "r²SCAN single point (9 atoms, 98 k-points, spin-polarised, light settings): 8 s on 16 vCPUs (AMD EPYC).", "r²SCAN relaxation, 3 runs (9 atoms): from 14 s (120 k-points, 6 steps) to 19 s (300 k-points, 4 steps) on 16 vCPUs (AMD EPYC), summing to 52 s.", "r²SCAN single point with band energies (9 atoms, 162 k-points, bands at 236 k-points): 21 s on 16 vCPUs (AMD EPYC).", "r²SCAN single point with density of states (9 atoms, 60 k-points, 480-point k-mesh for the density of states): 13 s on 16 vCPUs (AMD EPYC).", "r²SCAN+SOC single point with density of states (9 atoms, 60 k-points, 480-point k-mesh for the density of states): 39 s on 16 vCPUs (AMD EPYC).", "Together these used 38 vCPU-minutes."]}}